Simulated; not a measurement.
{"formula": "Ca2Ni2Ga", "space_group": "Immm", "property": "Bader charges", "method": {"name": "r²SCAN, with Bader's analysis of the density", "program": "our DFT code", "known_error": "In our tests on over 100 crystals, our DFT code's and VASP's mean charges of an element differed by 0.01 e in the median, and by about 0.3 e at most, in perchlorates, where our DFT code's match a calculation with all the electrons."}, "notes": ["A Bader charge is not an oxidation state: in a salt it's usually smaller, and in an alloy it also counts how the atoms share the space.", "Our own script averages the atoms' charges, and gives any maximum of the density on a bond between two like atoms of a non-metal or metalloid to those atoms.", "Electrons between the atoms, as in an electride, count as an atom's unless the density has a maximum there."], "values": {"mean_charges_e": {"Ca": 1.29, "Ni": -1.0, "Ga": -0.58}, "mean_basin_volumes_Å3": {"Ca": 14.5, "Ni": 22.0, "Ga": 23.2}}, "structure": {"cell": {"a": 4.038, "b": 5.344, "c": 8.935}, "sites": [["Ca", "4i", 0, 0, 0.3073], ["Ni", "4g", 0, 0.2436, 0], ["Ga", "2b", 0, 0.5, 0.5]], "relaxed_in": "r²SCAN", "starting_structure": "a calculated one from the Open Quantum Materials Database"}, "ground_state": {"method": "r²SCAN", "program": "our DFT code", "energy_above_hull_meV_per_atom": 1, "magnetic_order": "none"}, "run_times": {"this_property": ["Our DFT code, r²SCAN single point with Bader charges (5 atoms, 864 k-points): 19 s on 4 vCPUs (AMD EPYC)."]}}